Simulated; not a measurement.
{"formula": "NbN", "space_group": "Fm-3m", "property": "relaxed structure and ground state", "method": {"name": "PBE", "program": "dft", "in_general": "The crystal is relaxed with density functional theory in a plane-wave PAW code, using PBE, a GGA functional, with spin. DFT starts from a learned potential's guess (PET-MAD or PET-OMat) where that lies near the starting structure, and from the starting structure too where the guess goes far. A few collinear magnetic orders are tried wherever a moment survives, and the relaxation keeps the starting symmetry unless such an order lowers it. All this is at 0 K, for perfectly ordered crystals, without zero-point energy, spin–orbit coupling, a Hubbard U or long-range dispersion forces."}, "structure": {"cell": {"a": 4.421}, "sites": [["Nb", "4a", 0, 0, 0], ["N", "4b", 0.5, 0.5, 0.5]], "relaxed_in": "PBE", "starting_structure": "a measured one from the Crystallography Open Database", "before_relaxation": {"space_group": "Fm-3m", "cell": {"a": 4.382}, "sites": [["Nb", "4a", 0, 0, 0], ["N", "4b", 0.5, 0.5, 0.5]]}}, "values": {"volume_Å3_per_atom": 10.8, "density_g_per_cm3": 8.22, "formation_energy_eV_per_atom": -0.957, "band_gap_eV": 0.0, "magnetic_order": "none"}, "measured": ["Measured at an unlisted temperature: a = 4.382 Å (Yen et al., Journal of Applied Physics 38, 2268, 1967; COD 1539407). The relaxed volume is 2.7% larger."], "notes_on_the_results": {"notes": ["Relaxed NbN: space group Fm-3m, 2 atoms in the primitive cell, 10.80 Å³ per atom, 8.22 g/cm³", "Neighbours: Nb has 6 N at 2.21 Å and 12 Nb at 3.13 Å [NbN₆ octahedron]. N has 6 Nb at 2.21 Å.", "Formation energy: −0.957 eV per atom, from bcc Nb (space group Im-3m) and N₂ molecules.", "Magnetism: no moments. No lower state came from starting with parallel spins.", "Band gap (PBE): none, so it is a metal. The density of states at the Fermi level, averaged over about 0.1 eV, is 0.45 per eV per atom."]}, "run_times": {"this_calculation": ["PBE single point, 4 runs (2 atoms): from 1 s (432 k-points, spin-polarised) to 2 s (14×14×14 k-mesh, spin-polarised, light settings) on 4 vCPUs (AMD EPYC), summing to 5 s.", "PBE relaxation, 2 runs (2 atoms, 4 steps): 7 s (16×16×16 k-mesh) and 11 s (21×21×21 k-mesh) on 4 vCPUs (AMD EPYC).", "PBE single point with band energies (2 atoms, 2,000 k-points, bands at 298 k-points): 1 s on 4 vCPUs (AMD EPYC).", "Together these used 96 vCPU-seconds."]}}